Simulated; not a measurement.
{"property": "binding energies and charge levels of a defect pair", "host": "wurtzite AlN", "formula": "AlN", "space_group": "P6_3mc", "defect": "Be on a site of Al next to Ga on a site of Al", "symbol": "Be_Al–Ga_Al", "method": "The defects' values and the gaps are calculated by DFT, and not measured. The main ones are the hybrid HSE06's, with PBE0's and r²SCAN's beside them where those were obtained. The program is the DFT code, a plane-wave PAW code, at 420 eV, with one mean-value k-point in each supercell. In every functional the cell is held at r²SCAN's lattice, and the host's sites and the distances between them are r²SCAN's. At each charge r²SCAN relaxed many starts in the small cell (sites, bonds made or broken, spins and random moves), and the best of those in the main cell. HSE06 then relaxed the best few at the charges that might be stable, with further starts where a carrier might settle on one atom. PBE0, whose gap is wider, relaxed HSE06's lowest states again. Charged cells have Kumagai and Oba's correction (Phys. Rev. B 89, 195205), by our own code, with the static permittivity. Band edges are the perfect crystal's in the same functional, a hybrid's from a coarse mesh plus r²SCAN's change to a fine one, and they aren't shifted to the measured gap. As a check of the size, r²SCAN's lowest structures were relaxed again in the large cell. There is no spin–orbit coupling, dispersion term or vibrational energy. Each run's spin is collinear and fixed. Open shells with no net spin were tried only on dangling bonds in a covalent crystal, or where some moments had turned over by themselves. Holes on separate anions were mostly tried only with parallel spins, so their net spin is undecided.", "known_error": "Against 60 measured levels of pairs, most of them in Si and none a deep one in an oxide, this method's HSE06 missed by 0.09 eV on average and by at most 0.42, so close levels or spins may be in the wrong order, and 14 of the 60 came out metastable or at or beyond a band's edge. Against 18 measured binding energies HSE06 missed by 0.21 eV on average and by at most 0.74, nearly always binding too strongly. Other functionals' values weren't checked against measurements. Levels in wide-gap oxides and nitrides are probably less sure, since they move with the share of exact exchange. The large cell moved about 95% of r²SCAN's levels and bindings by 0.09 eV or less, though it tends to move a layered host's further. Searching 61 defects again, with three times the random moves, found a lower state in HSE06 for 5 of them, by 0.2 to 0.5 eV, and at 7 of 183 stable charges.", "definitions": "The two parts are nearest neighbours of their kinds of site, and an interstitial lies beside its partner or on an atom beside it. A binding energy is the separate parts' energy less the pair's, so it's positive where they attract. At a fixed charge the parts share it in the cheapest way that their counted states allow, which may leave a hole (h⁺) or an electron (e⁻) to the crystal. At a given Fermi level each has its own stable charge, and electrons come and go at that level. A neutral defect is the lowest of its neutral state and its charged ones with their carriers given to the crystal, at the band's edge or self-trapped. Each charge has the lowest sites, shape and spin that were found for it, so a level may join states on unlike sites. Levels are thermodynamic. Stable charges, structures and unlabelled values are HSE06's. A level at or just beyond an edge is of a localised state, and may lie inside the real gap, above all where HSE06's is too narrow. Another functional's values are for the same charges, from its own valence band, and may lie outside its own gap. They're left out where no such state was obtained in it, or its lowest isn't counted. A state isn't counted if a carrier has over 30% of its weight spread on the far half of the atoms, so shallow, hydrogen-like levels are missing, and such a donor or acceptor shows as charged across the gap. Nor is one in which the host breaks down at an extreme charge, by joining its anions with more holes than the parts bring or by further atoms leaving their sites, though most that have a milder charge's shape do count, as do most pairs with v_O at +2. Such states weren't searched in full. A state's energy is its cell's less the perfect cell's, with its electrons exchanged at the valence band's top and no reservoir for its atoms. Its nearest atoms are in Å from its middle. An atom's moment is the spin in its share of the cell, which can be a neighbour's dangling bond's. A small v is a vacancy.", "notes_with_values_in_HSE06_unless_they_name_another_method": [], "band_gap_eV": {"HSE06": 5.6, "PBE0": 6.32, "r2SCAN": 4.88}, "binding_energies": {"at_fixed_charge": [{"reaction": "Be_Al(0) + Ga_Al(0) → Be_Al–Ga_Al(0)", "binding_eV": {"HSE06": 0.02, "PBE0": 0.02, "r2SCAN": 0.02, "r2SCAN_in_the_large_cell": 0.02}}, {"reaction": "Be_Al(-1) + Ga_Al(0) → Be_Al–Ga_Al(-1)", "binding_eV": {"HSE06": 0.03, "PBE0": 0.03, "r2SCAN": 0.04, "r2SCAN_in_the_large_cell": 0.03}}], "by_fermi_level_in_HSE06": [{"fermi_level": "the valence band's top", "reaction": "Be_Al(0) + Ga_Al(0) → Be_Al–Ga_Al(0)", "binding_eV": {"HSE06": 0.02}}, {"fermi_level": "mid-gap", "reaction": "Be_Al(-1) + Ga_Al(0) → Be_Al–Ga_Al(-1)", "binding_eV": {"HSE06": 0.03}}, {"fermi_level": "the conduction band's bottom", "reaction": "Be_Al(-1) + Ga_Al(0) → Be_Al–Ga_Al(-1)", "binding_eV": {"HSE06": 0.03}}], "between_neutral_defects_in_HSE06": {"binding_eV": {"HSE06": 0.02}, "with_their_carriers_in_the_crystal": []}, "further_apart_in_r2SCAN": {"charge": -1, "about": "Some pairings beyond nearest neighbours, on the nearest pair's kinds of site, each relaxed once at its spin, with no search. A negative energy means that it's bound more strongly.", "pairings": [{"sites_apart_Å": 4.37, "energy_above_the_nearest_pair_eV": {"r2SCAN": 0.02}}, {"sites_apart_Å": 4.37, "energy_above_the_nearest_pair_eV": {"r2SCAN": 0.03}}]}}, "stable_charges_in_HSE06": [0, -1], "charge_transition_levels": [{"transition": "(0/-1)", "above_valence_band_eV": {"HSE06": 1.0, "PBE0": 1.37, "r2SCAN": 0.5, "r2SCAN_in_the_large_cell": 0.5}, "below_conduction_band_in_HSE06_eV": 4.6}], "parts_alone": {"Be_Al": {"stable_charges_in_HSE06": [0, -1], "charge_transition_levels": [{"transition": "(0/-1)", "above_valence_band_eV": {"HSE06": 1.01, "PBE0": 1.39, "r2SCAN": 0.52, "r2SCAN_in_the_large_cell": 0.52}, "below_conduction_band_in_HSE06_eV": 4.58}]}, "Ga_Al": {"stable_charges_in_HSE06": [0], "charge_transition_levels": []}}, "states": [{"method": "HSE06", "charge": 1, "stable_for_fermi_levels_eV": null, "net_spin_μB": 2, "structure": "One Ga lies on a 4-fold site of Al, with 4 N at 1.90 to 2.13 Å. One Be lies 0.42 Å from a 4-fold site of Al, with 3 N at 1.68 to 1.71 Å. Those two atoms are 3.25 Å apart. Its largest moments, in μB, are 0.76 on N and 0.55 on N.", "energy_eV": {"HSE06": -2794.928}, "of_which_Kumagai_Oba_correction_eV": 0.182}, {"method": "HSE06", "charge": 0, "stable_for_fermi_levels_eV": [0.0, 1.0], "net_spin_μB": 1, "structure": "One Ga lies on a 4-fold site of Al, with 4 N at 1.93 to 1.96 Å. One Be lies 0.42 Å from a 4-fold site of Al, with 3 N at 1.71 to 1.72 Å. Those two atoms are 3.10 Å apart. Its largest moments, in μB, are 0.76 on N.", "energy_eV": {"HSE06": -2795.18}, "of_which_Kumagai_Oba_correction_eV": 0, "nearest_atoms": ["Ga -0.77 -1.33 0.21", "Be 0.77 1.33 -0.21", "N -0.72 0.51 -0.38", "N 0.76 3.04 -0.37", "N 2.24 0.46 -0.37", "N 0.80 -2.29 -0.40", "N -2.37 -2.28 -0.39", "N -0.79 -1.38 2.17", "N 0.76 1.32 2.37"], "next_state_found": {"method": "HSE06", "higher_by_eV": {"HSE06": 0.02}, "net_spin_μB": 1, "structure": "One Be lies 0.42 Å from a 4-fold site of Al, with 3 N at 1.72 Å. One Ga lies on a 4-fold site of Al, with 4 N at 1.92 to 1.96 Å. Those two atoms are 3.45 Å apart. Its largest moments, in μB, are 0.77 on N."}}, {"method": "HSE06", "charge": -1, "stable_for_fermi_levels_eV": [1.0, 5.6], "net_spin_μB": 0, "structure": "One Be lies on a 4-fold site of Al, with 4 N at 1.82 to 1.84 Å. One Ga lies on a 4-fold site of Al, with 4 N at 1.93 to 1.96 Å. Those two atoms are 3.04 Å apart.", "energy_eV": {"HSE06": -2794.183}, "of_which_Kumagai_Oba_correction_eV": 0.215, "nearest_atoms": ["Be 0.00 -0.88 1.24", "Ga 0.00 0.88 -1.24", "N 0.00 0.85 0.69", "N 0.00 -0.88 3.06", "N -1.51 -1.75 0.63", "N 1.51 -1.75 0.63", "N 0.00 -0.92 -1.92", "N -1.58 1.83 -1.90", "N 1.58 1.83 -1.90"]}, {"method": "HSE06", "charge": -2, "stable_for_fermi_levels_eV": null, "net_spin_μB": 1, "structure": "One Be lies on a 4-fold site of Al, with 4 N at 1.75 to 1.85 Å. One Ga lies on a 4-fold site of Al, with 4 N at 1.98 to 2.04 Å. Those two atoms are 3.13 Å apart. Its largest moments, in μB, are 0.19 on Ga.", "energy_eV": {"HSE06": -2787.481}, "of_which_Kumagai_Oba_correction_eV": 0.798}], "search": {"charges_tried": [-3, -2, -1, 0, 1, 2, 3], "r2SCAN_relaxations_in_the_small_cell": 366, "r2SCAN_relaxations_in_the_main_cell": 42, "HSE06_relaxations": 16}, "host_crystal": {"lattice": "relaxed in r²SCAN", "primitive_cell_Å": ["3.1066 0.0000 0.0000", "-1.5533 2.6904 0.0000", "0.0000 0.0000 4.9785"], "atoms_Å": ["Al 0.0000 1.7936 0.0010", "Al 1.5533 0.8968 2.4902", "N 0.0000 1.7936 1.9008", "N 1.5533 0.8968 4.3900"], "static_permittivity_in_r2SCAN_xx_yy_zz": [7.7, 7.7, 9.1], "supercells": {"small": {"atoms": 72, "nearest_image_Å": 9.6}, "main": {"atoms": 160, "nearest_image_Å": 12.4, "matrix": [[-4, 0, 0], [1, -2, 2], [2, 5, 0]], "k_point": [0.188, 0.145, 0.25]}, "large": {"atoms": 320, "nearest_image_Å": 15.9}}}, "run_times": ["search of many r²SCAN relaxations, four at a time, in the small cell, 10 runs (72 atoms): 416 to 1,130 s each on 16 vCPUs (AMD EPYC).", "r²SCAN relaxation, in the main cell, 46 runs: 26 to 131 s each on 8 vCPUs (AMD EPYC, Intel Xeon).", "HSE06 band edges, in the primitive cell (4 atoms): 8 s on 32 vCPUs (AMD EPYC).", "r²SCAN band edges, in the primitive cell, 2 runs (4 atoms): 6 to 10 s each on 32 vCPUs (AMD EPYC).", "HSE06 relaxation, in the main cell, 17 runs: 5 to 21 s each on one H100.", "r²SCAN relaxation, in the large cell: 29 s on 32 vCPUs (AMD EPYC).", "r²SCAN relaxation, in the large cell, 2 runs: 4 to 7 s each on one H100.", "PBE0 relaxation, in the main cell, 3 runs: 4 to 6 s each on one H100.", "PBE0 band edges, in the primitive cell (4 atoms): 9 s on 32 vCPUs (AMD EPYC)."]}